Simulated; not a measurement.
{"formula": "Ba9In3N2", "space_group": "P6_3/mmc", "property": "magnetic ground state among collinear orders", "method": {"name": "r²SCAN", "program": "dft", "known_error": "On metals with no moment on V to Ni or in an f shell in our tests, it told rightly whether a magnet has a net moment or is an antiferromagnet in 4 of 7, gave moments to 7 of 18 that have no magnetic order, and made weak magnets' moments several times too large. Its competing phases and elements may have used any of our builds. Put on one zero, their energies agreed within 0.13 meV per atom in nine of ten, but about one magnetic run in fifty ended in another state."}, "notes": ["The moments are spins alone, and a site's is that within a sphere whose radius is about 0.4 of its atom's shortest bond.", "A label such as In1 counts that element's sites, in the structure's order.", "r²SCAN can give a metal moments that are too large, or that the real one lacks, and can choose the wrong order."], "caution": "Some of these results are doubtful; see the notes after them.", "structure": {"cell": {"a": 7.959, "c": 19.834}, "sites": [["Ba", "6h", 0.4898, 0.9796, 0.25], ["Ba", "12k", 0.1738, 0.3476, 0.0894], ["In", "2b", 0, 0, 0.25], ["In", "4f", "1/3", "2/3", 0.5752], ["N", "4f", "1/3", "2/3", 0.1612]], "relaxed_in": "r²SCAN", "starting_structure": "a calculated one from the Alexandria database"}, "values": {"magnetic_order": "ferromagnetic", "kind_of_order_is_decided_in_this_method": false, "net_moment_μB_per_formula_unit": 2.23, "magnetisation_T": 0.048, "site_moments_μB": {"In1": 0.15, "In2": 0.51}, "spin_polarisation_at_fermi_level_percent": -44, "list_of_orders": [{"order": "spins opposed in none of the In2–In2 pairs at 5.47 Å and all at 6.93 Å (0.5 μB on only 2/3 of the In)", "energy_meV_per_magnetic_atom": -18.8}, {"order": "parallel spins (0.2 to 0.5 μB on only 5/6 of the In)", "energy_meV_per_magnetic_atom": -13.7}, {"order": "parallel spins (0.4 μB on only 1/3 of the In)", "energy_meV_per_magnetic_atom": -9.2}, {"order": "spins opposed in all of the In2–In2 pairs at 5.47 Å and none at 6.93 Å", "energy_meV_per_magnetic_atom": -3.6}, {"order": "parallel spins", "energy_meV_per_magnetic_atom": 0}]}, "ground_state": {"method": "r²SCAN", "program": "dft", "energy_above_hull_meV_per_atom": 0}, "notes_on_the_results": {"notes": ["By their coarse meshes of k-points, the list's energies can be several meV off.", "The polarisation is averaged over about 0.1 eV, and is negative since it favours the minority spin.", "The magnetic order is undecided, since the lowest states are too close to rank with confidence. One of them has opposed spins and no net moment, and the values are for another.", "This is the lowest state found from ten collinear starts. The list's distances and energies, per magnetic atom, are from rougher runs with fewer k-points, on the structure relaxed from parallel spins. With the two compared states relaxed and with the full k-points, the best other state lies 0.6 meV per magnetic atom higher. The list leaves out further states, from +7.2 up. The atoms that count as magnetic here are 2/3 of the In."]}}